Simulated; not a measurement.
{"formula": "Ti9O17", "space_group": "P-1", "property": "surface energy and band edges", "of": {"face": "(0 0 1)", "terminations": ["O, with Ti2O at 0.31 Å beneath it as cut", "O, with Ti2O at 0.31 Å beneath it as cut"]}, "method": {"name": "r²SCAN+U (U = 1.4 eV on Ti) on a slab, with HSE06 for the band edges that are marked so", "program": "dft", "known_error": "Magnets with a gap are untested, and on ten faces of other crystals ionisation energies were on average 0.8 eV too low in r²SCAN and 0.4 eV off in HSE06, and up to 1.7 and 1.1 too low. No slab in those tests had a U."}, "notes": ["The slab was started in the crystal's magnetic order, and no other was tried at the face.", "The moments are sizes, for each element's outermost atoms, however deep those lie. Each is within a sphere whose radius is about 0.4 of its atom's shortest bond, so a change in that bond at the face changes the value by that alone.", "The cut breaks 26.6 Ti–O (1.94 to 2.17 Å) bonds per nm², for the two new faces together.", "The slab's two sides end in the same planes, but their atoms may lie differently, so its energy and stress are their means, and any pair of numbers has one for each.", "The slab is bare and stoichiometric. A learned potential (PET-OMat) chose its cut and starting positions, from which r²SCAN+U relaxed it, with its middle held. A reconstruction may have been missed.", "The remaining notes are on the crystal's structure and ground state.", "r²SCAN+U can choose the wrong magnetic order, or give one to a crystal that really has none.", "A U can give moments to a compound with one d electron that really has none, as it does the metal SrVO₃, and VO₂, whose ions really pair."], "caution": "Some of these results are doubtful; see the notes after them.", "structure": {"cell": {"a": 5.552, "b": 7.138, "c": 14.78, "alpha": 96.51, "beta": 90.69, "gamma": 108.36}, "sites": [["Ti", "1a", 0, 0, 0], ["Ti", "1c", 0, 0.5, 0], ["Ti", "2i", 0.1576, 0.399, 0.7749], ["Ti", "2i", 0.1652, 0.9017, 0.7738], ["Ti", "2i", 0.252, 0.4093, 0.3385], ["Ti", "2i", 0.2609, 0.9103, 0.3436], ["Ti", "2i", 0.2964, 0.3107, 0.5418], ["Ti", "2i", 0.3032, 0.8104, 0.5451], ["Ti", "2i", 0.4192, 0.8027, 0.1174], ["Ti", "2i", 0.4274, 0.3, 0.1101], ["O", "2i", 0.0384, 0.8224, 0.4543], ["O", "2i", 0.0416, 0.1144, 0.7281], ["O", "2i", 0.0503, 0.6304, 0.1252], ["O", "2i", 0.0944, 0.7578, 0.6432], ["O", "2i", 0.1294, 0.2881, 0.0368], ["O", "2i", 0.1412, 0.6156, 0.3065], ["O", "2i", 0.1985, 0.2629, 0.2241], ["O", "2i", 0.2111, 0.0278, 0.8933], ["O", "2i", 0.2851, 0.686, 0.8049], ["O", "2i", 0.2948, 0.0157, 0.0788], ["O", "2i", 0.2924, 0.5317, 0.4772], ["O", "2i", 0.3481, 0.1882, 0.4051], ["O", "2i", 0.351, 0.6625, 0.987], ["O", "2i", 0.384, 0.449, 0.658], ["O", "2i", 0.4663, 0.1131, 0.5694], ["O", "2i", 0.4576, 0.413, 0.8439], ["O", "2i", 0.4885, 0.9487, 0.2495]], "relaxed_in": "r²SCAN+U (U = 1.4 eV on Ti)", "starting_structure": "a measured one from the Crystallography Open Database", "slab": {"atoms": 104, "thickness_A": 29.3, "surface_cell": {"a": 5.55, "b": 7.14, "gamma": 108.4}}}, "values": {"mean_surface_energy_J_per_m2": 1.29, "ionisation_energy_eV": [4.14, 4.37], "electron_affinity_eV": [3.53, 3.76], "ionisation_energy_hse06_eV": [4.51, 4.74], "electron_affinity_hse06_eV": [3.22, 3.45], "mean_tensile_surface_stress_averaged_over_directions_N_per_m": 1.7, "outer_atoms_move_out_from_slab_middle_A": [{"O": 0.48}, {"O": 0.48}], "moment_within_spheres_of_topmost_atoms_μB": [{"Ti": 0.03}, {"Ti": {"least": 0.01, "greatest": 0.61}}], "their_moment_within_spheres_in_the_crystal_μB": [{"Ti": {"least": 0.01, "greatest": 0.51}}, {"Ti": {"least": 0.01, "greatest": 0.51}}]}, "ground_state": {"method": "r²SCAN+U", "program": "dft", "energy_above_hull_meV_per_atom": 5, "magnetic_order": "antiferromagnetic"}, "notes_on_the_results": {"notes": ["Relaxing forms new Ti–O bonds of 1.86 Å in place of severed ones.", "It moves O atoms by up to 2.4 Å, so the values are of a face that has rearranged, and may no longer end as it was cut.", "In HSE06 the crystal and the slab may have their open shells in different states, so its band edges are less sure.", "In the slab's middle, the orbitals that have a U started from the crystal's own filling. Near its faces they went on from a thinner slab's, which had started from that too. The free atoms were slightly shaken. Some or all of the outer Ti ions ended in another filling than the crystal's. The outer ions' other fillings weren't searched, and one may lie lower.", "Another cut of this face, which the learned potential puts about as low or lower, wasn't calculated to the end or failed a check."]}, "run_times": {"this_property": ["The learned potential PET-OMat, first guess at the structure, which DFT may not use (52 atoms): 18 s on 4 vCPUs (AMD EPYC).", "The learned potential PET-OMat, screening and relaxations of candidate slabs, 5 runs: from 7 s (at most 96 atoms) to 12 min (at most 200 atoms, 11 faces) on 16 vCPUs, summing to 18 min.", "r²SCAN+U single point, with its SCF unconverged, 3 runs (spin-polarised, cell with vacuum): from 2.5 h (156 atoms, 12 k-points) to 6.0 h (260 atoms, 8 k-points) on 32 vCPUs, summing to 12 h.", "r²SCAN+U single point, out of memory, 3 runs (spin-polarised, cell with vacuum): from 21 s to 97 s (both of those: 260 atoms, 8 k-points) on 32 vCPUs, summing to 2.6 min.", "r²SCAN+U single point, unfinished (260 atoms, 8 k-points, spin-polarised, cell with vacuum): 51 min on 32 vCPUs (AMD EPYC).", "r²SCAN+U single point, 10 runs (spin-polarised): from 39 s (52 atoms, 9 k-points, cell with vacuum) to 9.7 min (104 atoms, 24 k-points, cell with vacuum) on 16 vCPUs (AMD EPYC), summing to 43 min.", "r²SCAN+U single point, 2 runs (156 atoms, spin-polarised, cell with vacuum): 18 min (12 k-points) and 2.6 h (30 k-points) on 32 vCPUs.", "r²SCAN+U relaxation in a fixed cell, 5 runs (spin-polarised): from 6.2 min (52 atoms, 16 k-points, cell with vacuum, 8 steps) to 9.3 min (52 atoms, 16 k-points, cell with vacuum, 14 steps) on 16 vCPUs (AMD EPYC), summing to 39 min.", "r²SCAN+U single point with band energies, 3 runs (spin-polarised): from 35 s (52 atoms, 18 k-points, bands at 1 k-point) to 7.8 min (104 atoms, 24 k-points, bands at 29 k-points, cell with vacuum) on 16 vCPUs (AMD EPYC), summing to 9.4 min.", "HSE06 single point with band energies (52 atoms, 18 k-points, bands at 5 k-points, spin-polarised): 3.6 min on 32 vCPUs (AMD EPYC).", "HSE06 single point (52 atoms, 9 k-points, spin-polarised, cell with vacuum): 42 min on 16 vCPUs (AMD EPYC).", "Together these used 560 vCPU-hours.", "These runs were for 7 cuts of its faces together."]}}